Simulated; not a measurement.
{"formula": "CrFe2C", "space_group": "Pnma", "property": "magnetocrystalline anisotropy and orbital moments", "method": {"name": "r²SCAN with spin–orbit coupling, in the projected form, by second variation, summed by tetrahedra, without the spins' canting", "program": "dft", "known_error": "On 20 ferromagnetic metals in our tests, given their measured structures and orders, it had the measured easy direction for 16 and the anisotropy constant within a factor of two for 10, but another order can reverse its sign. r²SCAN has no unique form for spins that can tilt. On 60 random magnets with small cells, in the DFT code but with smearing, older PAW data and coarser k-meshes, the spin–orbit part in its multicollinear form, which we trust less, differed from the projected form's by a median of 21%, and had the other sign for 6."}, "notes": ["The anisotropy is for 0 K, and includes the dipolar energy. We haven't tested the orbital moments against measurements.", "The remaining notes are on the crystal's structure and ground state.", "r²SCAN puts the magnetic metals Cr, Fe and Co too low in energy beside many of their compounds, so one that has been made can seem unstable, most of all where that element is among its competing phases.", "r²SCAN can give a metal moments that are too large, or that the real one lacks, and can choose the wrong order."], "caution": "Some of these results are doubtful; see the notes after them.", "structure": {"cell": {"a": 5.112, "b": 6.907, "c": 4.459}, "sites": [["Cr", "4c", 0.0304, 0.25, 0.1502], ["Fe", "8d", 0.1721, 0.0717, 0.6551], ["C", "4c", 0.373, 0.25, 0.9218]], "relaxed_in": "r²SCAN", "starting_structure": "a calculated one from the Open Quantum Materials Database"}, "values": {"anisotropy_constant_MJ_per_m3": 0.042, "anisotropy_energy_meV_per_magnetic_atom": 0.0035, "easy_axis": "c", "hard_axis": "b", "direction_is_clear_of_the_k_point_error": false, "spin_magnetisation_T": 0.59, "orbital_moments_μB": {"spins along c": {"Cr": -0.01, "Fe": 0.043}, "spins along a": {"Cr": -0.01, "Fe": 0.045}}}, "ground_state": {"method": "r²SCAN", "program": "dft", "energy_above_hull_meV_per_atom": 193, "magnetic_order": "ferrimagnetic"}, "notes_on_the_results": {"notes": ["In the calculated order, spins are parallel out to 2.57 Å, and opposed in all of the Cr–Fe pairs at 2.60 Å and in all at 2.63 Å. The real crystal's pattern can be another.", "Spin–orbit coupling is added to the collinear state by second variation. In r²SCAN the spin moments within atomic spheres are Cr −1.94, Fe 2.11 μB. The magnetic atoms are taken to be those of Cr and Fe.", "The easiest direction comes out as c. Spins along a cost 0.0035 meV per magnetic atom more, and along b, the hardest, 0.0928. The barrier between the first two is K = 0.042 MJ/m³, to within about 0.025 from the k-points and how they are summed. K is too near its error, so which direction is easier isn't settled.", "In meV per magnetic atom, the energy along a less that along c is made of +0.0229 from spin–orbit coupling in second variation with smearing, +0.0040 from removing the smearing and −0.0234 from the dipolar fields between the atoms (without a sample's shape). Half the change in each element's spin–orbit energy is Cr +0.0166, Fe +0.0059, C +0.0000. That splits what two elements cause together equally between them, and would add up to the first part if second order were exact.", "Orbital moments are means over a site's atoms, projected on orthogonalised (Löwdin) atomic orbitals, in second variation, and positive where parallel to the atom's spin.", "The anisotropy field 2|K|/M would be 0.182 T and the hardness 0.39, but no field, magnetic hardness or energy product is given as a value, since K's sign isn't settled.", "The dipolar part is summed over the spin density of the run without spin–orbit coupling. It leaves out each atom's field on itself, taking an atom to be all the points that lie nearest to it. With touching spheres as the atoms, it would be −0.0230 meV per magnetic atom, in place of −0.0234.", "In its projected form, r²SCAN sees the spin density only along the direction that is being tested, so a tilt of the spins away from that direction has no exchange field. Symmetry lets the spins cant when they lie along some of these directions. The projected form leaves out the energy of that canting, which can exceed the whole anisotropy, and reverse its sign.", "The finest k-mesh has 2,592 points. The directions' energies are summed on it by tetrahedra, which have no smearing but converge more slowly with the k-mesh. The density, the spin and orbital moments and the elements' shares have a Gaussian smearing of 0.1 eV. The PAW data and the cutoff, of 561 eV, are the defaults of the DFT code."]}, "run_times": {"this_property": ["r²SCAN single point (16 atoms, 324 k-points, spin-polarised): 71 s on 8 vCPUs (Intel Xeon).", "NumPy and SciPy, dipolar sum over the spin density: 11 s on 8 vCPUs (Intel Xeon).", "r²SCAN single point with force-theorem magnetic anisotropy, continued from the converged state (16 atoms, 324 k-points, 2,592-point k-mesh for the non-self-consistent bands, spin-polarised): 15 min on 8 vCPUs (Intel Xeon).", "Together these used 2.2 vCPU-hours."]}}